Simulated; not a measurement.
{"film": "amorphous SnO₂", "defect": "an oxygen vacancy", "series": "Oxygen vacancies in amorphous SnO₂, from site to site", "method": "Plane-wave PAW DFT in our DFT code, at the one k-point (¼, ¼, ¼) and at the film's own fixed lattice. r²SCAN found the structures, with the middle of a smooth cutoff at 330 eV in the searches and then at 540 eV. HSE06, DD-PBE0 and HISS are single points at those structures, at 510 eV. DD-PBE0 has 1/ε∞ = 0.259 of exact exchange, by the film's calculated ε∞, and HISS is a double range-separated hybrid. An even number of electrons was relaxed without spin, and then tested for a lower magnetic state in r²SCAN, but in the hybrids only at saddles with a narrow gap. \"HSE06, relaxed\" is no single point, but has each structure converged again in HSE06. At each charge DFT relaxed starting structures about the site, and for a full shell that stayed there a learned potential proposed more. The lowest form at the site was taken, which needn't be the lowest in the cell. Where hops were searched, it then settled, step by step, into any lower minimum that it reaches with its electrons kept, either over less than 0.2 eV or, if that minimum is no hop away, by a way no higher than its lowest hop. Values are for the settled form unless they say otherwise. A vacancy lies at that O site of the perfect film which is left over when all O are matched to those by the least movement, so it can move while trapped electrons stay on some of the same metals. An ionised one often settles at another site, and its main level then includes that move. Annealing, which wasn't done, would let an ionised one find lower sites and the glass close up further about it, and so raise its levels. Where no other start held two electrons, some moved metals or an O by 1 to 3 Å to make room for them, and how fast such a form arises is unknown. A formation energy has the Fermi level at the conduction edge, counts O from ½O₂ and H from ½H₂ at rest, and has Kumagai and Oba's correction for a charge's images. A level (q/q′) is the Fermi level at which those charges tie. Levels are counted from the same method's conduction edge in the perfect cell, with its atoms at rest, so a negative one is in the gap and a positive one in the band. That edge is at Γ, from a 2×2×2 mesh. Electrons that spread over more than a quarter of the atoms are the band's, and give no value. Atoms' shares and charges, lengths and harmonic wavenumbers are r²SCAN's. A free energy adds the ideal gas and three modes for each atom that comes or goes, and no other change in the film's vibrations or edges. To see whether the glass itself had relaxed, each full shell's form was undone, with any missing O put back in the best of up to 25 holes. A form one hop away wasn't, and may include such a gain. It's the end of one of the lowest few hops, and others may end lower. A metal counts as bonded to O and to H within 2.6 and 2.35 Å for Sn. A bond to O is broken or made if it passes that by 0.15 Å on both sides. Coordinates are in Å from the O, the vacant site, the H or the middle of two H.", "film's_making": "The film is modelled by 6 cubic and periodic cells of 156 atoms, with no surface and no hydrogen of their own. They're fully oxidised (Sn at +4), so no cation dopes them, and they have no carriers. A learned potential cooled each from a melt, at 30 K/ps from 1,900 to 700 K, at no pressure. r²SCAN relaxed the cells to zero pressure, though a cube keeps a shear stress, mostly of 1 to 2 GPa, and aged them: it put a vacancy (neutral, and +2) or a proton at each O, or a hydride beside each metal atom, relaxed, undid that and relaxed again, and kept forms that were over 0.04 eV lower with no O–O or metal–metal bond. A wider search can still find lower ones. A sputtered or ALD film isn't made so, and its structure may differ.", "known_errors": "A random sample of defects was repeated, across some tens of amorphous oxides of In or Sn with various other cations. At the same structures, 34 r²SCAN levels differed in VASP by 0.03 eV, and 70 formation energies by 0.05 (root mean squares; 2 and 4% of the gap). From each method's conduction edge, 136 levels lay on average 0.53 eV higher in r²SCAN than in the RPA with G₀W₀'s edge, and 0.38 higher in HSE06 (20 and 14% of G₀W₀'s gap). DD-PBE0's and HISS's differed from the RPA's by 2 and 4% of it (root mean squares), though their gaps are 19 and 23% wider. None of those was a one-electron level, or that of a hydroxyl's own search. The following tests are of the same methods in amorphous In–Ga–Zn oxides, and not in this film. At 34 sites r²SCAN's search was repeated with twice the effort and another seed. Of their 60 forms, 49 kept their energy within 0.05 eV. Seven came out lower, by up to 0.4 eV (about 30% of r²SCAN's gap), and four higher, by up to 0.75. Forms in five compositions were relaxed again in cells eight times as large, in r²SCAN at the lower cutoff and with no new search. Some bare vacancies then gave their electrons to the band, and fell by 0.4 to 1.5 eV (30% of r²SCAN's gap or more), so the small cell can hold forms that a film wouldn't. They were all three neutral ones whose filled level lay within 0.3 eV of the conduction edge, three of 13 from there to 0.7, and seven of nine at +1 within 0.6, but none of 13 deeper forms. With electrons kept at the defect, 39 levels moved by 0.05 eV (root mean square; 4% of that gap), and 81 formation energies by 0.06, but 20 others, in which more than five atoms move over 0.5 Å, by 0.18 (15%). Where the ionised vacancy barely stays at its site, how far it settles depends on the search. ", "lab_check": "Nothing that this method gives for defects in this film has been checked against measurements. Against six measured amorphous oxides with Sn or Mg, HSE06's gaps were on average 31% too narrow, and HISS's and DD-PBE0's 12 and 15% off (root mean squares). What follows is of the same method in oxides of In, Ga and Zn alone. We found no measured thermodynamic level or formation energy of this defect in an amorphous film, so those and their trends with composition are unchecked. In crystalline ZnO, each method makes the vacancy deep, with no stable +1 charge, as is observed. Its filled level's depth there was 32% (1.0 eV) less than its absorption peak's energy in HSE06, which misses our bar of 0.8 eV, and 9 to 11% less in DD-PBE0 and HISS. With no bar set, 53 neutral vacancies' filled levels in amorphous InGaZnO₄ were compared with the mean optical depths of states in two sorts of transistor, which were put down to vacancies only by comparison with DFT. On average HSE06's were 17 and 31% too shallow, DD-PBE0's 36 and 13% too deep, and HISS's within 15%. HSE06's gap of amorphous InGaZnO₄ is 21% under measured ones, and DD-PBE0's and HISS's are 8 to 9% over.", "cell": {"atoms": "Sn52 O104", "side_Å": 12.63, "film's_density_g/cm³": 6.41}, "site": "cell 2, site 149 (Sn3), an O that was chosen at random, apart from its cell's others", "that_O_in_the_perfect_film": {"its_metals_(and_how_many_O_each_has)": "Sn at 2.03 Å (6 O), Sn at 2.08 Å (6 O), Sn at 2.11 Å (6 O)", "Bader_charge_e": -1.28, "electron's_potential_energy_over_the_mean_at_O_eV": -0.12, "atoms_within_3.5_Å_xyz": "O 0.00 0.00 0.00; Sn 0.62 -1.64 -1.01; Sn 1.11 1.20 1.28; Sn -2.08 -0.37 -0.17; O -1.29 -1.21 -1.91; O 1.52 -1.94 1.05; O -0.76 1.52 2.08; O -1.49 -2.28 0.43; O 0.25 2.75 0.00; O -2.55 1.65 -0.15; O 2.92 0.52 0.68; O 1.19 -0.58 -2.78; O 1.23 0.11 3.04; O -2.73 -0.56 1.82; O -0.25 1.78 -2.93"}, "cell's_gap_eV": {"r²SCAN": 0.89, "HSE06": 1.85, "DD-PBE0": 2.64, "HISS": 2.8, "HSE06, relaxed": 1.91}, "calculated_static_permittivity_in_the_correction": 13.4, "charges": [{"charge": "+2", "starting_structures": "23, of which 4 went to another place or bonding", "has_settled_at_another_O_site": {"its_metals_(and_how_many_O_each_has)": "Sn at 2.03 Å (6 O), Sn at 2.04 Å (5 O), Sn at 2.27 Å (6 O)", "Bader_charge_e": -1.29, "electron's_potential_energy_over_the_mean_at_O_eV": 0.05}, "from_the_chosen_site_Å": 2.68, "film's_change": {"furthest_move": "O by 2.34 Å", "move_over_0.5_Å": "4 O and 1 Sn", "bonds_broken": "4 Sn–O", "bonds_made": "5 Sn–O"}, "atoms_within_3.5_Å_xyz": "O 0.03 -1.19 1.09; Sn 2.12 0.51 -0.28; O 1.06 0.06 -1.98; O -1.40 1.66 -0.84; Sn -0.88 0.12 2.17; Sn -1.01 0.29 -2.25; O -0.24 2.00 2.00; O 1.46 2.43 -0.24; O -1.34 -1.70 -2.13; O 2.45 0.34 1.81; Sn -0.38 3.13 0.27; O -3.10 -0.34 -0.56; O 2.99 -1.31 -0.13; O 0.87 -3.26 -0.68", "formation_energy_eV": {"r²SCAN": 2.29, "HSE06": 2.41, "DD-PBE0": 3.12, "HISS": 3.55, "HSE06, relaxed": 2.49}, "of_which_the_images'_correction_in_r²SCAN_eV": 0.38, "a_lower_form_one_hop_away": {"hop": "the vacancy moves", "barrier_in_r²SCAN_eV": 0.68, "formation_energy_eV": {"r²SCAN": 2.03, "HSE06": 2.02, "DD-PBE0": 2.72, "HISS": 3.02, "HSE06, relaxed": 2.09}}, "formation_energy_at_the_chosen_site,_before_it_settles_eV": {"r²SCAN": 2.33, "HSE06": 2.49, "DD-PBE0": 3.2, "HISS": 3.71, "HSE06, relaxed": 2.55}}, {"charge": "+1", "starting_structures": "4, of which 3 gave electrons to the conduction band", "trapped_electrons": {"of_the_highest_filled_level": "Sn with 5 O has 26% (and gains 0.55 e)"}, "film's_change": {"furthest_move": "Sn by 2.74 Å", "move_over_0.5_Å": "5 Sn and 11 O", "bonds_broken": "7 Sn–O", "bonds_made": "8 Sn–O"}, "trapped_electrons'_Kohn–Sham_level_eV": {"r²SCAN": -0.92, "HSE06": -1.52, "DD-PBE0": -2.26, "HISS": -2.22, "HSE06, relaxed": -1.55}, "formation_energy_eV": {"r²SCAN": 6.31, "HSE06": 6.23, "DD-PBE0": 6.62, "HISS": 7.17, "HSE06, relaxed": 6.26}, "of_which_the_images'_correction_in_r²SCAN_eV": 0.15}, {"charge": "0", "starting_structures": "71, of which 53 gave electrons to the conduction band and 6 went to another place or bonding", "trapped_electrons": {"of_the_highest_filled_level": "Sn with 6 O has 21% (and gains 0.70 e)"}, "film's_change": {"furthest_move": "Sn by 2.13 Å", "move_over_0.5_Å": "1 Sn and 4 O", "bonds_broken": "6 Sn–O", "bonds_made": "6 Sn–O"}, "atoms_within_3.5_Å_xyz": "Sn 0.60 -1.57 -0.83; O -0.73 1.03 1.71; Sn 1.29 1.27 1.42; Sn -2.27 -0.40 -0.25; O 1.53 -1.60 1.14; O 0.31 2.60 0.00; O -1.54 -2.22 0.36; O -1.56 -1.03 -2.12; O 0.94 -0.71 -2.74; O -2.59 1.60 -0.17; O 3.02 0.60 0.73; O -0.62 1.88 -2.59; Sn -1.52 2.87 1.03; O 2.70 -1.80 -1.18; O 1.33 0.26 3.21", "trapped_electrons'_Kohn–Sham_level_eV": {"r²SCAN": 0.0, "HSE06": -0.29, "DD-PBE0": -0.94, "HISS": -0.54, "HSE06, relaxed": -0.71}, "formation_energy_eV": {"r²SCAN": 5.23, "HSE06": 5.15, "DD-PBE0": 5.23, "HISS": 5.95, "HSE06, relaxed": 5.09}}], "level_(+2/0)_from_the_conduction_edge_eV": {"r²SCAN": 1.47, "HSE06": 1.37, "DD-PBE0": 1.06, "HISS": 1.2, "HSE06, relaxed": 1.3}, "that_level_with_the_lower_forms_one_hop_away_eV": {"r²SCAN": 1.6, "HSE06": 1.57, "DD-PBE0": 1.26, "HISS": 1.46, "HSE06, relaxed": 1.5}, "stable_charge_at_the_conduction_edge,_before_any_hop": {"r²SCAN": "+2", "HSE06": "+2", "DD-PBE0": "+2", "HISS": "+2", "HSE06, relaxed": "+2"}, "those_methods_agree_on_it": true, "levels_with_every_charge_at_the_chosen_site_eV": {"(+2/0)": {"r²SCAN": 1.45, "HSE06": 1.33, "DD-PBE0": 1.02, "HISS": 1.12, "HSE06, relaxed": 1.27}}, "notes": ["At charge +2, the film doesn't go back once the defect is undone, but in r²SCAN stays 0.20 eV over where it began.", "At charge +1, the program warns of unconfirmed_state in r²SCAN, HSE06, DD-PBE0, HISS and relaxed HSE06.", "At charge +1, the form given is a separate and much higher structure, and not the lowest charge's form with one electron fewer, so no level is taken from it.", "At charge 0, in r²SCAN and HSE06, the highest filled level lies over the conduction edge or within 0.3 eV of it, so in a larger cell the band may take its electrons.", "At charge 0, r²SCAN's search found a way under 0.2 eV high on which it gives electrons to the conduction band.", "At charge 0, the first starts gave no form, so further ones moved metals or an O by 1 to 3 Å, and how fast this one arises is unknown.", "At charge 0, a start in which the vacancy went to another site lay 2.1 eV lower in the search.", "At charge 0, the film doesn't go back once the defect is undone, but in r²SCAN stays 1.35 eV over where it began."], "note_on_the_runs": "A run of rough relaxations has up to four, with the time of all and the steps of the longest.", "run_times": ["rough r²SCAN relaxations of a search, in our DFT code, 53 runs (155 to 156 atoms): 65 to 3,288 s each on 4 vCPUs (AMD EPYC, Intel Xeon).", "relaxations with a learned potential, and not DFT, 2 runs (155 atoms): 6 to 10 s each on one shared H100.", "r²SCAN relaxation and single point, in our DFT code, 7 runs (155 to 156 atoms): 209 to 1,309 s each on 8 vCPUs (AMD EPYC, Intel Xeon).", "single points in HSE06, DD-PBE0, HISS, with the search for lower states, in our DFT code, 4 runs (155 to 156 atoms): 50 to 57 s each on one H100.", "HSE06 relaxation and single point, in our DFT code, 4 runs (155 to 156 atoms): 23 to 31 s each on one H100.", "single points in HSE06, DD-PBE0, HISS, with the search for lower states, in our DFT code (155 atoms): 15,318 s on 16 vCPUs (Intel Xeon).", "HSE06 relaxation and single point, in our DFT code (155 atoms): 2,109 s on 16 vCPUs (AMD EPYC).", "the molecule O₂ in each method, in our DFT code (2 atoms): 82 s on one H200.", "r²SCAN force constants by finite differences, in our DFT code (156 atoms): 226 s on 8 vCPUs (AMD EPYC).", "single points in r²SCAN, HSE06, DD-PBE0, HISS, with the search for lower states, in our DFT code (156 atoms): 4,102 s on 32 vCPUs (Intel Xeon).", "single points in HSE06, with the search for lower states, in our DFT code (156 atoms): 39 s on one H100."]}